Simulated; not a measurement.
{"material": "amorphous SiO₂/largely crystalline HfO₂ with an oxide layer of 50% Nb and 50% Sc", "family": "dipole layers between amorphous silica and largely crystalline hafnia", "design": {"dopant": "Sc", "codopant": "Nb", "share": 50}, "added_cations_1e14_per_cm2": {"Nb": 3.63, "Sc": 3.63}, "method": "Learned potentials made this structure. NEP89 quenched the two films, and PET-MAD relaxed them, and then, with every mass set to 25 u, melted the middle of the stack at 5000 K, held it at 3200 K for 4.5 ps, cooled it to 1400 K in 9 ps and then to 100 K, and relaxed it. r²SCAN at 500 eV (PAW, Γ point, dipole correction) then relaxed it for up to 12 steps, towards 0.12 eV/Å. Atoms tagged 0 stayed where the potentials put them, and those tagged 2 moved as one body. The undoped stacks' and crystalline oxides' values were calculated beforehand in the DFT code, with the same PAW files. A threshold shift is the vacuum step of a blank, which is the same stack with a layer of HfO₂, less this stack's.", "check_against_measurements": "This method missed its check: for six elements, differences between mean shifts were 0.32 V off, where 0.25 was allowed and predicting no change gives 0.44. That supports a large change's direction, and not its size. The other quantities are unchecked. No measured shift was compared for Nb. Measured with Sc alone, in other stacks: −0.05 V for a whole film of its oxide, with fixed charge taken out (Adachi et al., ECS Transactions 11(4), 157, 2007).", "limits": "There is no silicon channel, gate metal or fixed charge, and the layer was put at the interface by hand. The potentials have no explicit long-range electrostatics. PET-MAD's energies favour large dipoles more than r²SCAN's do, so it probably exaggerates differences between layers. The slab's free faces can set its gap. The melt's height is fixed by an assumed volume for each oxide, which the added thickness mostly repeats.", "note": "This is one small glass. Its step scatters from glass to glass by 0.6 to 1.2 V, depending on the layer, so only the mean of many is a prediction. A state's shares are as the DFT code divides it among the atoms, and another division would give other shares.", "zero_of_the_shifts": "The blank only adds HfO₂ to HfO₂, which should shift nothing, yet its vacuum step lies 0.26 ± 0.05 V from that of the stack with no layer, for an unknown cause. So the zero of these shifts is unsure by about that much, and those from the blank were mostly more negative than the measured ones. This layer's mean shift is negative from the blank and positive from the stack with no layer, so the calculation doesn't show which way it moves a threshold.", "threshold_shift_of_all_cells_V": {"mean": -0.1, "standard_error": 0.065, "cells": 128, "mean_from_the_stack_with_no_layer": 0.164}, "r2SCAN": {"vacuum_step_hafnia_less_silica_eV": -1.563, "slab_gap_eV": 3.612, "highest_filled_state_shares": {"O": 0.96, "Si": 0.0, "Hf": 0.04, "Nb": 0.0, "Sc": 0.0}, "lowest_empty_state_shares": {"O": 0.31, "Si": 0.0, "Hf": 0.05, "Nb": 0.62, "Sc": 0.02}, "threshold_shift_V": -0.364, "largest_force_left_eV_per_angstrom": 0.081, "dopants": {"Nb": {"effective_coordination_number": 4.72, "oxygen_bond_angstrom": 1.932, "share_of_its_oxygens_on_Si": 0.24, "share_of_its_oxygens_on_Hf": 0.48}, "Sc": {"effective_coordination_number": 4.79, "oxygen_bond_angstrom": 2.065, "share_of_its_oxygens_on_Si": 0.12, "share_of_its_oxygens_on_Hf": 0.56}}, "Si_O_Si_bridges": 44, "oxygens_on_one_Si": 8, "O_O_bonds": 0}, "structure_from_the_learned_potentials": {"cell_angstrom": [10.5, 10.5, 29.0], "elements": "O O O O Si O O Si Si Si O O Si O O O O Si Si O O O O O Si Si O Si O O O O O Si Si Si O Si Si Si Si O O O O O O Si O O O O O O O O O O Si Si Si O O Si O O Si O O O Si O O O O O Hf O O Hf O O O O Hf O O O O O O O Hf O Hf O Hf O O Hf O O Hf Hf Hf Hf O Hf Hf O O Hf O O Hf O O O O O O Hf Hf O Hf O O O O O Hf Hf Hf O O Hf O Hf O O Hf O O O O O O O Nb O O Sc O Sc Nb O Nb O Sc O Sc Nb O O O O O O", "tags": "101101000001100010010001011001010111111110001101100101011110111010010001211112222122122111112211122211121112211212122121211121121212222212211222111111111111111111111111", "positions_angstrom": [[2.051, 6.521, 10.306], [8.428, 9.501, 7.301], [1.535, 2.872, 9.146], [8.314, 4.297, 11.624], [6.46, 1.243, 5.825], [7.334, 3.113, 13.88], [7.334, 5.438, 5.542], [0.918, 10.482, 6.339], [5.293, 10.36, 8.07], [8.407, 6.592, 6.0], [3.147, 2.494, 5.908], [2.551, 7.939, 16.094], [8.0, 7.734, 11.083], [2.041, 4.934, 5.878], [6.105, 4.55, 7.792], [6.341, 0.931, 7.417], [5.207, 10.334, 9.684], [0.314, 2.493, 8.152], [7.405, 8.448, 7.997], [1.604, 9.293, 10.416], [0.814, 1.424, 7.062], [8.409, 8.034, 5.17], [5.873, 8.886, 7.608], [5.166, 5.261, 9.964], [0.693, 5.272, 6.746], [4.791, 9.752, 11.155], [6.041, 10.117, 12.114], [3.574, 0.929, 5.953], [9.287, 2.164, 8.545], [4.45, 2.792, 9.668], [3.861, 0.274, 7.429], [4.119, 8.276, 10.861], [2.281, 0.068, 5.441], [0.522, 9.321, 9.162], [2.988, 7.215, 11.433], [9.85, 4.241, 11.167], [5.972, 4.706, 12.516], [0.672, 6.421, 9.464], [9.291, 1.433, 10.066], [7.474, 4.466, 13.024], [2.18, 0.081, 11.246], [7.872, 6.982, 7.492], [10.147, 10.115, 5.391], [5.003, 0.852, 5.155], [8.311, 9.07, 11.917], [10.378, 7.849, 9.368], [0.218, 3.897, 7.411], [7.626, 10.482, 12.238], [2.693, 0.924, 9.977], [9.927, 5.966, 5.975], [1.153, 6.205, 7.974], [6.62, 6.948, 11.455], [7.592, 0.254, 5.165], [3.559, 10.339, 12.048], [3.555, 4.084, 7.919], [8.036, 1.027, 11.005], [4.009, 6.163, 12.1], [8.138, 0.381, 13.744], [2.857, 2.518, 10.019], [6.264, 4.364, 6.16], [5.456, 5.796, 11.467], [10.106, 0.076, 9.665], [10.249, 5.143, 9.883], [4.898, 4.13, 8.832], [0.39, 4.599, 12.386], [6.743, 2.852, 5.71], [3.355, 4.049, 6.293], [2.381, 2.807, 14.328], [0.94, 9.397, 7.543], [4.732, 4.597, 5.605], [8.635, 9.6, 5.692], [7.663, 8.33, 9.591], [4.484, 9.504, 22.03], [8.392, 5.927, 18.059], [3.011, 2.514, 18.335], [9.935, 8.305, 13.709], [9.809, 4.102, 18.014], [7.253, 0.757, 23.789], [1.956, 9.502, 21.823], [0.713, 2.504, 23.412], [7.253, 7.76, 23.801], [0.723, 10.1, 15.217], [7.253, 4.252, 23.796], [4.81, 4.258, 23.838], [4.294, 0.743, 18.479], [4.81, 7.752, 23.84], [4.489, 2.506, 22.024], [8.331, 7.65, 20.109], [8.299, 0.772, 20.172], [8.327, 4.29, 20.176], [0.494, 7.785, 19.874], [5.802, 4.266, 19.914], [5.958, 2.504, 23.418], [9.732, 9.503, 22.032], [8.657, 2.279, 15.033], [2.96, 6.182, 18.225], [6.969, 2.565, 19.723], [4.811, 0.756, 23.84], [7.204, 6.012, 21.84], [5.957, 9.504, 23.421], [8.888, 3.98, 16.149], [3.08, 7.737, 20.222], [9.464, 0.757, 18.404], [0.708, 6.004, 23.414], [1.586, 2.42, 19.737], [1.602, 9.481, 19.799], [2.996, 9.411, 18.348], [3.37, 7.754, 22.309], [5.953, 6.005, 23.421], [9.066, 7.912, 16.287], [0.411, 2.204, 17.994], [8.617, 7.756, 22.323], [5.449, 5.958, 18.164], [7.203, 9.506, 21.836], [7.056, 5.924, 19.678], [4.487, 6.006, 22.021], [10.066, 4.258, 23.843], [8.395, 2.532, 18.307], [2.006, 7.757, 23.787], [3.07, 0.738, 20.147], [9.733, 6.008, 22.028], [1.621, 6.045, 19.714], [6.905, 9.523, 19.729], [0.48, 0.673, 19.954], [3.373, 4.255, 22.306], [0.393, 6.226, 17.884], [3.596, 4.336, 16.639], [1.96, 2.507, 21.823], [8.35, 9.496, 18.349], [2.007, 4.251, 23.78], [4.385, 7.741, 18.632], [3.375, 0.754, 22.307], [8.621, 4.256, 22.321], [10.066, 0.756, 23.841], [9.736, 2.508, 22.029], [0.712, 9.502, 23.413], [0.461, 9.535, 17.883], [8.624, 0.755, 22.318], [2.006, 0.752, 23.777], [3.157, 4.353, 20.066], [9.478, 7.736, 18.341], [1.957, 6.011, 21.828], [10.064, 7.752, 23.845], [7.209, 2.51, 21.834], [3.096, 0.659, 16.526], [8.175, 5.662, 13.899], [10.093, 2.609, 10.933], [1.204, 0.855, 12.27], [1.93, 9.624, 16.482], [0.398, 6.082, 14.813], [0.951, 4.164, 16.671], [1.895, 5.894, 16.428], [0.594, 4.239, 19.698], [8.993, 5.969, 15.63], [4.349, 4.264, 18.444], [2.568, 3.113, 11.493], [1.293, 2.7, 12.911], [10.228, 2.448, 13.968], [9.274, 9.597, 15.126], [8.946, 0.738, 16.342], [2.282, 2.745, 16.384], [0.146, 6.835, 13.054], [5.833, 7.721, 19.986], [5.456, 9.478, 18.153], [1.863, 7.528, 12.604], [9.318, 6.848, 11.565], [5.429, 2.6, 18.127], [5.803, 0.792, 19.872]]}, "structure_after_r2SCAN": {"cell_angstrom": [10.5, 10.5, 29.0], "elements": "O O O O Si O O Si Si Si O O Si O O O O Si Si O O O O O Si Si O Si O O O O O Si Si Si O Si Si Si Si O O O O O O Si O O O O O O O O O O Si Si Si O O Si O O Si O O O Si O O O O O Hf O O Hf O O O O Hf O O O O O O O Hf O Hf O Hf O O Hf O O Hf Hf Hf Hf O Hf Hf O O Hf O O Hf O O O O O O Hf Hf O Hf O O O O O Hf Hf Hf O O Hf O Hf O O Hf O O O O O O O Nb O O Sc O Sc Nb O Nb O Sc O Sc Nb O O O O O O", "tags": "101101000001100010010001011001010111111110001101100101011110111010010001211112222122122111112211122211121112211212122121211121121212222212211222111111111111111111111111", "positions_angstrom": [[2.001, 6.48, 10.337], [8.428, 9.501, 7.301], [1.536, 2.856, 9.144], [8.245, 4.242, 11.517], [6.46, 1.243, 5.825], [7.269, 2.94, 13.695], [7.334, 5.438, 5.542], [0.918, 10.482, 6.339], [5.293, 10.36, 8.07], [8.407, 6.592, 6.0], [3.147, 2.494, 5.908], [2.269, 7.742, 16.052], [7.963, 7.671, 11.068], [2.041, 4.934, 5.878], [6.105, 4.55, 7.792], [6.341, 0.931, 7.417], [5.194, 10.319, 9.68], [0.314, 2.493, 8.152], [7.405, 8.448, 7.997], [1.607, 9.28, 10.386], [0.814, 1.424, 7.062], [8.409, 8.034, 5.17], [5.873, 8.886, 7.608], [5.074, 5.314, 9.92], [0.693, 5.272, 6.746], [4.757, 9.714, 11.131], [6.014, 10.049, 12.089], [3.574, 0.929, 5.953], [9.287, 2.164, 8.545], [4.464, 2.794, 9.674], [3.861, 0.274, 7.429], [4.07, 8.245, 10.841], [2.281, 0.068, 5.441], [0.514, 9.298, 9.148], [2.938, 7.201, 11.448], [9.797, 4.21, 11.122], [5.866, 4.575, 12.376], [0.645, 6.398, 9.458], [9.28, 1.401, 10.041], [7.362, 4.328, 12.898], [2.172, 0.066, 11.219], [7.872, 6.982, 7.492], [10.147, 10.115, 5.391], [5.003, 0.852, 5.155], [8.292, 9.007, 11.894], [10.359, 7.832, 9.366], [0.218, 3.897, 7.411], [7.594, 10.418, 12.173], [2.713, 0.921, 9.973], [9.927, 5.966, 5.975], [1.153, 6.205, 7.974], [6.58, 6.9, 11.461], [7.592, 0.254, 5.165], [3.536, 10.305, 12.04], [3.555, 4.084, 7.919], [8.016, 0.969, 10.959], [3.974, 6.168, 12.128], [8.079, 0.296, 13.688], [2.863, 2.515, 10.011], [6.264, 4.364, 6.16], [5.39, 5.777, 11.439], [10.099, 0.053, 9.647], [10.225, 5.108, 9.847], [4.898, 4.13, 8.832], [0.312, 4.556, 12.362], [6.743, 2.852, 5.71], [3.355, 4.049, 6.293], [2.339, 2.763, 14.262], [0.94, 9.397, 7.543], [4.732, 4.597, 5.605], [8.635, 9.6, 5.692], [7.632, 8.3, 9.591], [4.132, 9.29, 21.976], [8.071, 5.74, 18.011], [2.717, 2.324, 18.299], [9.816, 8.163, 13.718], [9.568, 3.884, 17.911], [6.901, 0.544, 23.735], [1.604, 9.288, 21.77], [0.361, 2.29, 23.358], [6.901, 7.546, 23.747], [0.493, 9.984, 15.189], [6.901, 4.039, 23.742], [4.458, 4.044, 23.784], [4.002, 0.54, 18.445], [4.458, 7.538, 23.787], [4.137, 2.292, 21.971], [8.001, 7.458, 20.054], [7.972, 0.562, 20.108], [7.982, 4.085, 20.145], [0.169, 7.567, 19.782], [5.483, 4.05, 19.867], [5.606, 2.291, 23.364], [9.38, 9.29, 21.978], [8.546, 2.114, 14.906], [2.646, 5.964, 18.183], [6.665, 2.353, 19.662], [4.459, 0.543, 23.787], [6.852, 5.799, 21.786], [5.605, 9.29, 23.368], [8.689, 3.813, 16.055], [2.744, 7.525, 20.167], [9.154, 0.562, 18.342], [0.356, 5.791, 23.36], [1.268, 2.2, 19.681], [1.282, 9.27, 19.732], [2.701, 9.208, 18.3], [3.018, 7.54, 22.255], [5.601, 5.791, 23.368], [8.825, 7.726, 16.221], [0.104, 2.002, 17.958], [8.265, 7.542, 22.269], [5.14, 5.755, 18.145], [6.851, 9.292, 21.782], [6.737, 5.719, 19.622], [4.135, 5.792, 21.968], [9.714, 4.044, 23.789], [8.099, 2.347, 18.252], [1.654, 7.544, 23.734], [2.738, 0.527, 20.091], [9.381, 5.794, 21.974], [1.295, 5.828, 19.655], [6.597, 9.306, 19.666], [0.152, 0.452, 19.905], [3.021, 4.042, 22.252], [0.069, 5.969, 17.79], [3.4, 4.133, 16.598], [1.608, 2.293, 21.77], [8.051, 9.287, 18.279], [1.655, 4.037, 23.727], [4.073, 7.527, 18.593], [3.023, 0.541, 22.253], [8.269, 4.043, 22.267], [9.714, 0.542, 23.787], [9.384, 2.294, 21.975], [0.36, 9.288, 23.359], [0.186, 9.349, 17.81], [8.272, 0.542, 22.264], [1.654, 0.538, 23.723], [2.835, 4.153, 20.028], [9.16, 7.515, 18.277], [1.605, 5.797, 21.774], [9.712, 7.539, 23.791], [6.857, 2.296, 21.78], [2.874, 0.468, 16.487], [7.974, 5.524, 13.821], [10.068, 2.575, 10.927], [1.173, 0.823, 12.228], [1.689, 9.438, 16.436], [0.228, 5.916, 14.753], [0.761, 3.918, 16.605], [1.655, 5.67, 16.368], [0.287, 4.026, 19.64], [8.79, 5.801, 15.541], [4.046, 4.046, 18.426], [2.532, 3.104, 11.479], [1.233, 2.663, 12.866], [10.186, 2.357, 13.96], [9.055, 9.435, 15.116], [8.703, 0.59, 16.274], [2.131, 2.545, 16.29], [0.1, 6.757, 13.026], [5.503, 7.516, 19.954], [5.155, 9.26, 18.112], [1.816, 7.516, 12.62], [9.278, 6.776, 11.537], [5.137, 2.378, 18.097], [5.488, 0.574, 19.838]]}, "run_times": ["melt and quench of 2 cells with the learned potential PET-MAD, 64 runs (168 atoms): 2,104 to 5,550 s each on 4 vCPUs (AMD EPYC, Intel Xeon).", "r²SCAN relaxation, 128 runs (168 atoms): 101 to 1,248 s each on 16 vCPUs (AMD EPYC, Intel Xeon).", "HSE06 single point, 4 runs (168 atoms): 422 to 907 s each on 16 vCPUs (AMD EPYC, Intel Xeon)."]}